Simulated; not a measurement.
{"formula": "Pb2CdUO6", "space_group": "P2_1/c", "property": "elastic stiffness", "method": {"name": "r²SCAN, from the stresses under strains of about 1% with the atoms relaxed, at 0 K", "program": "dft", "known_error": "In our tests of r²SCAN on semiconductors and insulators without moments, the bulk modulus was typically 6% from the measured one (167 crystals), and the shear modulus 4%, mostly too high (57)."}, "notes": ["The constants are the independent ones, in Voigt's notation, with x along a and y in the plane of a and b.", "The first three moduli are a polycrystal's, as Hill's means of Reuss's and Voigt's bounds, and they give the sound speeds and the Debye temperature. The hydrostatic bulk modulus is a single crystal's, in the limit of zero pressure. The minimum conductivity is Cahill's estimate of what vibrations alone would carry in the same solid fully disordered, at high temperature, and isn't the crystal's.", "An elastically stable crystal can still have unstable vibrations.", "The values leave out spin–orbit coupling.", "The remaining notes are on the crystal's structure and ground state.", "Where empty 5f levels set the gap, that in r²SCAN can be far narrower than a hybrid functional's, and we haven't tested it against measurement.", "With spin–orbit coupling a gap in r²SCAN is usually too narrow, so it needn't be nearer the real one than the gap without."], "structure": {"cell": {"a": 5.884, "b": 6.1, "c": 10.408, "beta": 124.46}, "sites": [["Pb", "4e", 0.2453, 0.0462, 0.7341], ["Cd", "2a", 0, 0, 0], ["U", "2d", 0.5, 0, 0.5], ["O", "4e", 0.1672, 0.1742, 0.4751], ["O", "4e", 0.2774, 0.7255, 0.4518], ["O", "4e", 0.3497, 0.0415, 0.2577]], "relaxed_in": "r²SCAN", "starting_structure": "a calculated one from the Materials Project"}, "values": {"bulk_modulus_GPa": 61.9, "shear_modulus_GPa": 33.2, "young_modulus_GPa": 84.5, "poisson_ratio": 0.27, "elastically_stable": true, "elastic_constants_GPa": {"C11": 120, "C12": 47.4, "C13": 40.6, "C22": 106, "C23": 47.8, "C33": 88.9, "C44": 43.2, "C55": 36.0, "C66": 32.2, "C15": 14.3, "C25": 11.1, "C35": 15.3, "C46": -0.9}, "density_g_per_cm3": 9.28, "hydrostatic_bulk_modulus_GPa": 58.7, "bulk_modulus_bounds_GPa": [58.7, 65.1], "shear_modulus_bounds_GPa": [32.2, 34.2], "universal_anisotropy_index": 0.41, "bulk_over_shear_modulus": 1.86, "young_moduli_along_x_y_z_GPa": [91.6, 73.6, 61.4], "linear_compressibilities_along_x_y_z_per_TPa": [4.72, 4.5, 7.81], "longitudinal_sound_speed_km_per_s": 3.38, "transverse_sound_speed_km_per_s": 1.89, "mean_sound_speed_km_per_s": 2.11, "debye_temperature_K": 252, "minimum_lattice_thermal_conductivity_W_per_m_K": 0.64}, "ground_state": {"method": "r²SCAN", "program": "dft", "energy_above_hull_meV_per_atom": 20, "magnetic_order": "none"}, "run_times": {"this_property": ["r²SCAN relaxation in a fixed cell for the elastic constants, 9 runs (20 atoms, 75 k-points): from 10 s (1 step) to 46 s (7 steps) on 16 vCPUs (AMD EPYC), summing to 4.7 min."]}}